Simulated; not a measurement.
{"title": "HCl splitting its H–Cl bond, from starts over In and As, on bare In₀.₅Ga₀.₅As(110)", "sort": "an etchant's dissociation", "process": "chemical etching, by neutral molecules or atoms in a vacuum, with no ions, light or solvent", "equation": "the surface + HCl(g) → Cl (on 1 In) + H (on 1 As)", "notation": "A star marks an atom that is bound to the rest of the solid, a dot a dangling bond, and (g) one molecule or atom in the gas.", "surface": "bare In₀.₅Ga₀.₅As(110).", "molecules": ["HCl, hydrogen chloride"], "series": [{"series": "A molecule parts over two of the surface's atoms (the proton's relay: none; the surface: bare In₀.₅Ga₀.₅As(110); the atoms to which its halves are drawn: In and As)", "what_changes": "the etchant", "here": "HCl"}, {"series": "A molecule parts over two of the surface's atoms (the etchant: HCl; the proton's relay: none; the atoms to which its halves are drawn: a cation and As)", "what_changes": "the surface and its site", "here": "bare In₀.₅Ga₀.₅As(110); In and As"}, {"series": "A molecule parts over two of the surface's atoms (the etchant: HCl; the proton's relay: none; the surface: bare In₀.₅Ga₀.₅As(110); the atoms to which its halves are drawn: In and As; the earlier steps' gas: HCl)", "what_changes": "the number of earlier steps on that atom", "here": "0"}], "method": {"slab": "The slab was cut from the bulk crystal, with 5 atomic layers and a bare, relaxed back. The lowest 2 are held. For this record DFT relaxed all but the 24 held atoms of the slab's 60 (Ga₁₅In₁₅As₃₀), in a periodic cell of 10.16 by 14.35 Å at 90° (1.46 nm²) that is 25 Å high. The cell's sides and the held atoms' places were set beforehand, with our DFT code, another plane-wave PAW code.", "dft": "Plane-wave PAW DFT in VASP 6.6.1, with a cutoff of 500 eV, a 2×2 mesh of k-points shifted from Γ by 0.5 and 0.5 of a step, Gaussian smearing of 0.01 eV and a dipole correction. Each gas is one molecule in a box, at the same cutoff. The PAW datasets are VASP's As_GW, As_d, Cl_h, Ga_d, H_GW and In_d, whose projectors are applied in real space on slabs. Of an element's two, the one with the d shell as valence is for its atoms in the bonds that the search named, those that leave, those bound to N, O or F before the step, and a gas's. Structures were converged on r²SCAN+rVV10's own forces, to 0.03 eV/Å unless a doubt says otherwise, by our optimiser, in which a learned potential only chooses the next point. Each energy is then a single point from a fresh start, with its total moment held at a whole number. Where a closed shell on a slab had orbitals that polarise easily, or a narrow gap, a start with opposed moments was tried too, and a triplet if that won, if the gap was narrow or, in r²SCAN+rVV10, if one atom had filled and empty levels close together. A molecule with a small gap was tried at other total moments. Other methods began from r²SCAN+rVV10's moments, and on a slab kept an open shell's total. The lowest state is given, and that search can miss a lower one. The values in HSE06-D3(BJ), rev-vdW-DF2 and RPBE are such single points on r²SCAN+rVV10's structures, and not those methods' own minima or saddles. RPBE has no dispersion term, so can put a state that dispersion binds, as it does a large adsorbed molecule, far too high. Short launches in RPBE start each run, seed its spins, and print the charges of r²SCAN+rVV10's orbitals, which they then hold still. Their energies and forces, of which VASP can warn, aren't used. HSE06's exact exchange is on VASP's coarser grid (PRECFOCK = Fast), which by an estimate puts about 1% of such cases off by 0.02 to 0.05 eV, or over 10% of a small value.", "search": "Paths were searched with the potential PET-MAD (PET-MAD-S 1.6, learned from r²SCAN without spin), with D3(BJ) added. From 3 choices of reacting atoms it relaxed 98 poses with the bonds half made, tried to climb from 4 of them to saddles, and drove the bonds from 10 other starts, and found 14 paths, repeats included. The choices were of these sorts: over two bonded atoms; over two atoms that aren't bonded. One of the lowest paths was then tried in DFT. A lower path, or another reaction altogether, may exist. Any barrier between the gas and the path's start wasn't searched for in DFT. Beside those counts, a second search from 23 new starts, with another learned potential, offered DFT two further paths.", "zero_point_terms": "They are harmonic, from the vibrations of 10 atoms at and around the reacting bonds, with all the others held. DFT's are from central differences of 0.03 Å, which soften the turning of an X–H, so that a free H₂'s or HF's reads up to about 200i cm⁻¹. "}, "known_errors": ["This sort of step hasn't been checked against measurements. Where 17 saddles from the same search were set against experiments, mostly for small molecules on silicon and metals, r²SCAN+rVV10's energy from the gas was off by 0.38 eV on average (70% of their mean size), and too low in 16. These checks, and any counts of repeated searches, are from calculations in our DFT code, another code. The quickest 26 of 28 steps that were searched afresh in both codes had the same sort of outcome, though in one a search found only a part of the path. Their r²SCAN+rVV10 barriers and other energies differed by a mean 0.018 eV (under 2%), and by at most 0.05 eV but for two reaction energies (0.13 and 0.28 eV), whose searches probably found different products. The other 2 weren't compared.", "In a random 44 steps with a whole barrier, a harder search from another seed moved that by a mean 0.04 eV (3%), and lowered no highest saddle by over 0.05 eV, but in two it found only a barrier 0.3 or 0.5 eV (5 or 48%) higher. Of eight with a partial or stray path, it lowered one by 1.05 eV (75% of those barriers' mean). Of 11 with no barrier, it gave a saddle in one. ", "Energies are electronic ones, extrapolated to no smearing, with no zero-point, thermal or entropy terms and no spin–orbit coupling. They hold for this slab and coverage, and the slab's size wasn't varied for this case."], "doubts": ["The alloy is modelled as ordered, with alternate cube planes of In and Ga, so that the two alternate along the face's chains."], "reacting_bonds": {"mechanism_searched": "The molecule's Cl is drawn towards In, but may end elsewhere. Its H is drawn towards As, but may end elsewhere.", "site_and_mechanism": "over two atoms that aren't bonded", "bonds_to_break": ["Cl61–H62"], "pairs_that_the_search_drew_together": ["In52–Cl61", "As51–H62"]}, "outcome": "No barrier was found along this path. DFT followed it downhill to the reacted state. It starts 0.22 eV below the reactants apart, with the gas's nearest atom 3.1 Å from one of the surface's. The gas can also stay whole, as the adsorbed complex, and the barrier from that is unknown.", "values": [{"quantity": "barrier from the path's start to its end", "definition": "No saddle was found, in r²SCAN+rVV10. The other methods didn't test that.", "eV": {"r²SCAN+rVV10": 0.0}}, {"quantity": "adsorption energy", "definition": "The energy of the adsorbed complex less that of the reactants apart. It's negative where the gas binds, before it reacts. Only places near the reacting sites were searched.", "eV": {"r²SCAN+rVV10": -0.53, "HSE06-D3(BJ)": -0.54, "rev-vdW-DF2": -0.47, "RPBE": -0.06}, "agreement": "The slab's 3 methods with dispersion agree on the sign, and span 0.07 eV, or 13% of r²SCAN+rVV10's value. RPBE, without dispersion, has the same sign as r²SCAN+rVV10.", "zero_point_term_to_add_eV": {"r²SCAN+rVV10": 0.02}}, {"quantity": "reaction energy", "definition": "The energy of the path's end less that of the reactants apart. It's negative where the step releases energy. The product is the minimum in which this path ends, and may not be the lowest.", "eV": {"r²SCAN+rVV10": -1.14, "HSE06-D3(BJ)": -1.15, "rev-vdW-DF2": -1.01, "RPBE": -0.59}, "agreement": "The slab's 3 methods with dispersion agree on the sign, and span 0.14 eV, or 12% of r²SCAN+rVV10's value. RPBE, without dispersion, has the same sign as r²SCAN+rVV10.", "zero_point_term_to_add_eV": {"r²SCAN+rVV10": 0.05}}, {"quantity": "reaction energy to the lowest product found", "definition": "The energy of the same bond's splitting, to the lowest product of a separate search over sites and conformers, which a learned potential proposed and DFT relaxed. No path to that product was calculated. This case's series take this value. Its route or site: over two bonded atoms. In it In52 is bonded to Cl61, As49, As37 and As60; As60 is bonded to H62, Ga57, In41 and In52; Cl61 is bonded to In52; H62 is bonded to As60.", "eV": {"r²SCAN+rVV10": -1.25, "HSE06-D3(BJ)": -1.28, "rev-vdW-DF2": -1.1, "RPBE": -0.69}, "agreement": "The slab's 3 methods with dispersion agree on the sign, and span 0.18 eV, or 14% of r²SCAN+rVV10's value. RPBE, without dispersion, has the same sign as r²SCAN+rVV10."}], "states": {"about": "All of these are r²SCAN+rVV10's, unless a key names another method. An atom's number is its place in the cell, and a bonded neighbour is any atom within about 1.3 times the sum of the covalent radii, which at a saddle can be a mere contact. Energies count from the surface before the step, with any arriving gas far away. Stiff vibrations are the harmonic ones above 1300 cm⁻¹, of the atoms around the reacting bonds alone. A slab's gap and edges are those of the whole thin slab at its k-points, surface states and underside included, so they aren't the material's own. Those points omit Γ, so they can overstate even the slab's gap, and serve only to compare states. Where a molecule has no bound empty level, its LUMO is a state of its box. The dipole is the whole cell's, and is positive where its positive end is on top. Bader's charges are from VASP's smooth valence density, in basins that critic2 found, and in tests lay up to 0.23 e from those of our DFT code (about 6% of Si's, and 10% of H's). ", "in_order": [{"state": "the surface before the step", "is": "a minimum", "bonded_neighbours_Å": {"As51": "Ga57 2.43, Ga43 2.47, In54 2.60", "In52": "As37 2.59, As60 2.60, As49 2.60"}, "bader_charges_e": {"As51": -0.62, "In52": 0.72}, "gap_eV": {"r²SCAN+rVV10": 1.64, "HSE06-D3(BJ)": 1.97}, "band_edges_from_the_vacuum_eV": {"r²SCAN+rVV10": {"highest_filled": -5.39, "lowest_empty": -3.75}, "HSE06-D3(BJ)": {"highest_filled": -5.53, "lowest_empty": -3.56}}, "dipole_e_Å": 0.0}, {"state": "the arriving gas", "is": "a molecule of HCl", "lengths_Å": {"Cl61–H62": 1.28}, "stiff_vibrations_per_cm": [2979], "bonded_neighbours_Å": {"Cl61": "H62 1.28", "H62": "Cl61 1.28"}, "bader_charges_e": {"Cl61": -0.3, "H62": 0.3}, "homo_lumo_gap_eV": {"r²SCAN+rVV10": 7.79, "HSE06-D3(BJ)": 8.3}}, {"state": "the adsorbed complex", "is": "a minimum off the path, the lowest that was found with the gas whole, which may lie at another site", "energy_eV": -0.53, "lengths_Å": {"Cl61–H62": 1.36, "Cl61–In52": 2.9, "H62–As59": 2.2}, "stiff_vibrations_per_cm": [1880], "bonded_neighbours_Å": {"In52": "As37 2.60, As60 2.61, As49 2.63, Cl61 2.90", "As59": "Ga56 2.44, In54 2.61, In40 2.67", "Cl61": "H62 1.36, In52 2.90", "H62": "Cl61 1.36"}, "bader_charges_e": {"In52": 0.81, "As59": -0.71, "Cl61": -0.42, "H62": 0.33, "sum over the atoms from the gas": -0.09}, "gap_eV": {"r²SCAN+rVV10": 1.64, "HSE06-D3(BJ)": 1.99}, "dipole_e_Å": -0.02}, {"state": "the path's start", "is": "no minimum, but the point from which DFT's free relaxation began, as the potential's search placed it", "energy_eV": -0.22, "lengths_Å": {"Cl61–H62": 1.29, "In52–Cl61": 4.13, "As51–H62": 3.13}}, {"state": "the path's end", "is": "a minimum", "energy_eV": -1.14, "lengths_Å": {"Cl61–H62": 2.8, "In52–Cl61": 2.42, "As51–H62": 1.51}, "stiff_vibrations_per_cm": [2207], "bonded_neighbours_Å": {"As51": "H62 1.51, Ga57 2.48, Ga43 2.51, In54 2.64", "In52": "Cl61 2.42, As49 2.64, As37 2.64, As60 2.67", "Cl61": "In52 2.42", "H62": "As51 1.51"}, "bader_charges_e": {"As51": -0.31, "In52": 0.97, "Cl61": -0.66, "H62": -0.15, "sum over the atoms from the gas": -0.82}, "gap_eV": {"r²SCAN+rVV10": 1.62, "HSE06-D3(BJ)": 2.0}, "dipole_e_Å": -0.25}]}, "structures": {"about": "Positions in Å of the reacting groups and the atoms that hold them, with the vacuum along +z. The minima and saddles are r²SCAN+rVV10's. The slab is periodic in its plane, so two bonded atoms may be printed a cell apart.", "the path's start": "As37 9.29 13.09 12.50; Ga43 6.82 13.02 12.61; As49 9.42 16.96 14.81; As51 6.06 12.15 14.80; In52 10.40 14.59 14.31; In54 7.05 9.81 14.26; Ga57 3.70 12.16 14.17; As60 2.72 14.22 15.00; Cl61 8.57 13.70 17.91; H62 7.55 13.15 17.37", "the path's end": "As37 9.33 13.15 12.50; Ga43 6.89 13.10 12.46; As49 9.43 16.95 14.81; As51 5.86 11.90 14.41; In52 10.18 14.43 14.65; In54 7.17 9.61 14.30; Ga57 3.42 12.20 14.17; As60 2.65 14.26 15.04; Cl61 9.01 13.09 16.30; H62 6.33 12.73 15.58"}, "run_times": ["search for the step's paths with the learned potential PET-MAD and D3(BJ) (62 atoms): 333 s on 16 vCPUs (AMD EPYC).", "starts for a second search with the learned potential PET-MAD and D3(BJ) (62 atoms): 136 s on 8 vCPUs (AMD EPYC).", "searches for saddles and their ends with a learned potential, and not DFT (62 atoms): 15 s on one shared H100.", "single points on a second search's paths with the learned potential PET-MAD and D3(BJ) (62 atoms): 47 s on 4 vCPUs (AMD EPYC).", "r²SCAN+rVV10 relaxation in VASP, with the learned potential PET-MAD choosing the steps, 7 runs (60 to 62 atoms): 584 to 5,728 s each on 32 vCPUs (AMD EPYC, Intel Xeon).", "r²SCAN+rVV10 single point in VASP, after a rough start in RPBE, 9 runs (60 to 62 atoms): 609 to 2,553 s each on 32 vCPUs (AMD EPYC).", "r²SCAN+rVV10 relaxation of a molecule in VASP, with the learned potential PET-MAD choosing the steps (2 atoms): 57 s on 8 vCPUs (AMD EPYC).", "r²SCAN+rVV10 single point of a molecule in VASP, after a rough start in RPBE (2 atoms): 91 s on 8 vCPUs (AMD EPYC).", "r²SCAN+rVV10 search for saddles and their ends in VASP, with the learned potential PET-MAD choosing the steps (62 atoms): 1,613 s on 32 vCPUs (AMD EPYC).", "search for the lowest product with the learned potential PET-MAD and D3(BJ) (62 atoms): 112 s on 16 vCPUs (AMD EPYC).", "rev-vdW-DF2 single point in VASP, after a rough start in RPBE, 4 runs (60 to 62 atoms): 901 to 1,261 s each on 32 vCPUs (AMD EPYC).", "RPBE single point in VASP, after a rough start in RPBE, 4 runs (60 to 62 atoms): 595 to 823 s each on 32 vCPUs (AMD EPYC, Intel Xeon).", "HSE06-D3(BJ) single point in VASP, after a rough start in RPBE, 4 runs (60 to 62 atoms): 4,373 to 9,609 s each on 32 vCPUs (AMD EPYC, Intel Xeon).", "rev-vdW-DF2 single point of a molecule in VASP, after a rough start in RPBE (2 atoms): 48 s on 8 vCPUs (AMD EPYC).", "RPBE single point of a molecule in VASP, after a rough start in RPBE (2 atoms): 26 s on 8 vCPUs (AMD EPYC).", "HSE06-D3(BJ) single point of a molecule in VASP, after a rough start in RPBE (2 atoms): 37 s on 8 vCPUs (AMD EPYC).", "r²SCAN+rVV10 force constants by finite differences in VASP, 3 runs (60 to 62 atoms): 8,269 to 10,717 s each on 32 vCPUs (AMD EPYC, Intel Xeon).", "r²SCAN+rVV10 force constants by finite differences in VASP (2 atoms): 359 s on 8 vCPUs (AMD EPYC)."]}